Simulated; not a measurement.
{"formula": "Ba2MnInSe5", "space_group": "Cmc2_1", "property": "band gap", "method": {"name": "HSE06, without phonons or spin–orbit coupling", "program": "dft", "known_error": "In our tests HSE06 and r²SCAN disagreed on which magnets are half-metals, as on Co₂MnSi and Co₂FeSi, and we have no test of one spin's gap against measurement."}, "notes": ["HSE06 exaggerates a metal's splitting of the spins, and can make a half-metal of one that really has no such gap, or no moments.", "The calculation keeps the crystal's symmetry, so it could miss a gap that needs orbitals or charges to order, or atoms to pair.", "The remaining notes are on the crystal's structure and ground state.", "Without a U, r²SCAN+rVV10 can turn an insulating sulfide or selenide with moments into a metal, as r²SCAN did GaV₄S₈ in our tests, though most such metals had no gap in HSE06 either.", "r²SCAN+rVV10 can give a metal moments that are too large, or that the real one lacks, and can choose the wrong order."], "values": {"band_gap_eV": 0.0, "gap_of_one_spin_eV": 2.01}, "structure": {"cell": {"a": 4.217, "b": 18.743, "c": 12.894}, "sites": [["Ba", "4a", 0, 0.1183, 0], ["Ba", "4a", 0, 0.1271, 0.3726], ["Mn", "4a", 0, 0.4402, 0.2517], ["In", "4a", 0, 0.2121, 0.6631], ["Se", "4a", 0, 0.0487, 0.6545], ["Se", "4a", 0, 0.2921, 0.0253], ["Se", "4a", 0, 0.3131, 0.3111], ["Se", "4a", 0, 0.3515, 0.6851], ["Se", "4a", 0, 0.5, 0.4162]], "relaxed_in": "r²SCAN+rVV10", "starting_structure": "a calculated one from the Alexandria database"}, "ground_state": {"method": "r²SCAN+rVV10", "program": "dft", "energy_above_hull_meV_per_atom": 80, "band_gap_eV": 0.0, "magnetic_order": "ferromagnetic"}, "notes_on_the_results": {"notes": ["It is a half-metal in HSE06: the minority spin has a gap of 2.01 eV, with the Fermi level about 0.5 eV above the gap's lower edge.", "In r²SCAN+rVV10 it is a half-metal too."]}, "run_times": {"this_property": ["HSE06 single point with band energies, 2 runs (18 atoms, 60 k-points, bands at 10 k-points, spin-polarised): 2.6 to 3.1 min each on 32 vCPUs (AMD EPYC).", "PBEsol+U single point, 2 runs (18 atoms, 10 k-points, spin-polarised): 21 to 24 s each on 4 vCPUs (AMD EPYC).", "PBEsol+U search for the lowest filling of the orbitals (18 atoms, 10 k-points, spin-polarised, light settings): 37 s on 4 vCPUs (AMD EPYC).", "Together these used 3.1 vCPU-hours."]}}